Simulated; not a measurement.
{"formula": "Ba3Sr3Ag4", "space_group": "Amm2", "property": "electric field gradients and quadrupole couplings", "method": {"name": "r²SCAN", "program": "dft", "known_error": "In our tests on 74 crystals, 83 quadrupole couplings of various elements lay typically 10% from the measured ones, and within 25% four times in five, though small ones can be far off."}, "notes": ["The gradients are for atoms at rest. Vzz is the tensor's principal value of largest size. A coupling is the size of eQVzz/h, for the isotope's tabulated quadrupole moment Q (Stone, IAEA, INDC(NDS)-0833, 2021). A site's number counts its element's sites in the structure's order."], "caution": "Some of these results are doubtful; see the notes after them.", "structure": {"cell": {"a": 4.814, "b": 12.487, "c": 12.499}, "sites": [["Ba", "2a", 0, 0, 0], ["Ba", "4d", 0, 0.1683, 0.3364], ["Sr", "2a", 0, 0, 0.666], ["Sr", "4e", 0.5, 0.2473, 0.5868], ["Ag", "2b", 0.5, 0, 0.2173], ["Ag", "2b", 0.5, 0, 0.4597], ["Ag", "4e", 0.5, 0.1168, 0.8301]], "relaxed_in": "r²SCAN", "starting_structure": "a calculated one from the Alexandria database"}, "values": {"sites": {"Ba1": {"Vzz_1e21_V_per_m2": 5.2, "asymmetry": 0.51, "Vzz_axis": "along b", "isotope": "137Ba", "quadrupole_coupling_size_MHz": 29.7, "highest_NQR_line_MHz": 15.5}, "Ba2": {"Vzz_1e21_V_per_m2": 4.47, "asymmetry": 0.65, "Vzz_axis": "at 60° to its shortest bond (to Ag)", "isotope": "137Ba", "quadrupole_coupling_size_MHz": 25.5, "highest_NQR_line_MHz": 13.6}, "Sr1": {"Vzz_1e21_V_per_m2": -1.73, "asymmetry": 0.82, "isotope": "87Sr", "quadrupole_coupling_size_MHz": 12.8, "highest_NQR_line_MHz": 2.01}, "Sr2": {"Vzz_1e21_V_per_m2": -1.05, "asymmetry": 0.77, "isotope": "87Sr", "quadrupole_coupling_size_MHz": 7.77, "highest_NQR_line_MHz": 1.23}, "Ag1": {"Vzz_1e21_V_per_m2": 3.85, "asymmetry": 0.76}, "Ag2": {"Vzz_1e21_V_per_m2": -3.46, "asymmetry": 0.24}, "Ag3": {"Vzz_1e21_V_per_m2": -4.14, "asymmetry": 0.75}}}, "ground_state": {"method": "r²SCAN", "program": "dft", "energy_above_hull_meV_per_atom": 11, "magnetic_order": "none"}, "notes_on_the_results": {"notes": ["At Sr1, Sr2, Ag1, Ag2 and Ag3, a coarser mesh of k-points may change the gradient by up to a quarter, or by 0.04 × 10²¹ V/m² where it is small.", "Where the asymmetry is near 1, Vzz's sign and axis say little."]}, "run_times": {"this_property": ["r²SCAN single point with electric field gradients, 2 runs (10 atoms): 30 s (512 k-points) and 63 s (1,100 k-points) on 16 vCPUs (AMD EPYC)."]}}